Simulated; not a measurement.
{"formula": "Pb5Bi17O23(PO4)5", "space_group": "Cm", "property": "Bader charges", "method": {"name": "r²SCAN, with Bader's analysis of the density", "program": "our DFT code", "known_error": "In our tests on over 100 crystals, our DFT code's and VASP's mean charges of an element differed by 0.01 e in the median, and by about 0.3 e at most, in perchlorates, where our DFT code's match a calculation with all the electrons."}, "notes": ["Sites are numbered by element in the order of the structure's list, and are given only where an element's atoms differ by 0.05 e or more.", "A Bader charge is not an oxidation state: in a salt it's usually smaller, and in an alloy it also counts how the atoms share the space.", "Our own script averages the atoms' charges, and gives any maximum of the density on a bond between two like atoms of a non-metal or metalloid to those atoms.", "The values leave out spin–orbit coupling.", "The remaining notes are on the crystal's structure and ground state.", "With spin–orbit coupling a gap in r²SCAN is usually too narrow, so it needn't be nearer the real one than the gap without."], "caution": "The crystal's structure or ground state is in some doubt; see the notes after the results.", "values": {"mean_charges_e": {"Pb": 1.43, "Bi": 1.93, "P": 3.85, "O": -1.38}, "charges_of_unlike_sites_e": {"Pb1": 1.46, "Pb2": 1.43, "Pb3": 1.38, "Pb4": 1.45, "Bi1": 1.94, "Bi2": 1.95, "Bi3": 1.9, "Bi4": 1.88, "Bi5": 1.9, "Bi6": 1.94, "Bi7": 1.9, "Bi8": 1.95, "Bi9": 2.0, "Bi10": 1.94, "Bi11": 1.89, "O1": -1.24, "O2": -1.21, "O3": -1.56, "O4": -1.19, "O5": -1.55, "O6": -1.23, "O7": -1.22, "O8": -1.55, "O9": -1.24, "O10": -1.56, "O11": -1.56, "O12": -1.55, "O13": -1.56, "O14": -1.22, "O15": -1.24, "O16": -1.51, "O17": -1.57, "O18": -1.25, "O19": -1.24, "O20": -1.25, "O21": -1.21, "O22": -1.54, "O23": -1.22, "O24": -1.54}, "mean_basin_volumes_Å3": {"Pb": 21.4, "Bi": 20.7, "P": 2.9, "O": 14.5}}, "structure": {"cell": {"a": 15.909, "b": 16.577, "c": 11.402, "beta": 133.15}, "sites": [["Pb", "2a", 0, 0, 0], ["Pb", "2a", 0.0103, 0, 0.6777], ["Pb", "2a", 0.3492, 0, 0.3387], ["Pb", "4b", 0.3495, 0.3315, 0.6906], ["Bi", "2a", 0.0179, 0, 0.3493], ["Bi", "2a", 0.3429, 0, 0.0021], ["Bi", "2a", 0.3667, 0, 0.682], ["Bi", "2a", 0.6887, 0, 0.6781], ["Bi", "2a", 0.705, 0, 0.3804], ["Bi", "4b", 0.0327, 0.3299, 0.6779], ["Bi", "4b", 0.0402, 0.3222, 0.0323], ["Bi", "4b", 0.1798, 0.1449, 0.0158], ["Bi", "4b", 0.1935, 0.1547, 0.3667], ["Bi", "4b", 0.3605, 0.3243, 0.3601], ["Bi", "4b", 0.3657, 0.3303, 0.0312], ["P", "2a", 0.6957, 0, 0.0472], ["P", "4b", 0.0054, 0.3422, 0.3241], ["P", "4b", 0.1927, 0.1534, 0.7077], ["O", "2a", 0.1925, 0, 0.4543], ["O", "2a", 0.2338, 0, 0.0428], ["O", "2a", 0.5934, 0, 0.8627], ["O", "2a", 0.7937, 0, 0.6286], ["O", "2a", 0.811, 0, 0.0895], ["O", "4b", 0.012, 0.0936, 0.2102], ["O", "4b", 0.0175, 0.0934, 0.841], ["O", "4b", 0.0281, 0.2687, 0.2669], ["O", "4b", 0.0629, 0.2788, 0.8821], ["O", "4b", 0.0787, 0.131, 0.5387], ["O", "4b", 0.114, 0.3939, 0.4447], ["O", "4b", 0.1893, 0.2392, 0.7568], ["O", "4b", 0.1912, 0.4242, 0.1233], ["O", "4b", 0.1961, 0.0899, 0.208], ["O", "4b", 0.1963, 0.2594, 0.2253], ["O", "4b", 0.2057, 0.0948, 0.829], ["O", "4b", 0.2965, 0.1412, 0.7255], ["O", "4b", 0.3077, 0.411, 0.8448], ["O", "4b", 0.3339, 0.4113, 0.4705], ["O", "4b", 0.3783, 0.0898, 0.5592], ["O", "4b", 0.4078, 0.2588, 0.5558], ["O", "4b", 0.4108, 0.1061, 0.1718], ["O", "4b", 0.4614, 0.2929, 0.9797], ["O", "4b", 0.4543, 0.1827, 0.3951]], "relaxed_in": "r²SCAN", "starting_structure": "a calculated one from the Materials Project"}, "ground_state": {"method": "r²SCAN", "program": "our DFT code", "energy_above_hull_meV_per_atom": 11, "magnetic_order": "none"}, "notes_on_the_results": {"notes": ["The remaining notes are on the crystal's structure and ground state.", "The crystal's relaxation moved far from the starting structure.", "The ground state's band edges weren't searched for again with spin–orbit coupling, so its gap with that may be too wide.", "Without spin–orbit coupling, a wide gap in r²SCAN of an oxide of Bi is typically within about 10% of the measured edge of absorption."]}, "run_times": {"this_property": ["Our DFT code, r²SCAN single point with Bader charges (70 atoms, 48 k-points): 3.4 min on 16 vCPUs (Intel Xeon)."]}}